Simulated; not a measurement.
{"formula": "TiTaPd6", "space_group": "P4/mmm", "property": "electric field gradients and quadrupole couplings", "method": {"name": "r²SCAN", "program": "our DFT code", "known_error": "In our tests on 74 crystals, none a known magnet or with a U, 83 quadrupole couplings lay typically 10% from the measured ones, but small ones can be far off, and in four salts with nearly degenerate d orbitals Fe's Mössbauer splittings were mostly 1.6 to 3 times too large."}, "notes": ["The gradients are for atoms at rest. Vzz is the tensor's principal value of largest size. A coupling is the size of eQVzz/h, for the isotope's tabulated quadrupole moment Q (Stone, IAEA, INDC(NDS)-0833, 2021). A site's number counts its element's sites in the structure's order.", "Spin–orbit coupling is left out, which can move the gradients at and beside Ta. In our tests it moved some heavy elements' by next to nothing, and Bi's in Bi₂Se₃ by over half.", "The gradients are those of the magnetic state, whose order, uneven filling of the orbitals or slight distortion can give a site a gradient or an asymmetry that the structure's symmetry forbids. Where it makes a site's atoms differ, the largest is given. An NQR line leaves out the hyperfine field of that order, which would split it.", "The remaining notes are on the crystal's structure and ground state.", "r²SCAN can give a metal moments that are too large, or that the real one lacks, and can choose the wrong order."], "caution": "Some of these results are doubtful; see the notes after them.", "values": {"sites": {"Ti": {"Vzz_1e21_V_per_m2": -2.04, "asymmetry": 0.0, "Vzz_axis": "along c", "isotope": "49Ti", "quadrupole_coupling_size_MHz": 12.2, "highest_NQR_line_MHz": 2.61}, "Ta": {"Vzz_1e21_V_per_m2": -2.28, "asymmetry": 0.0, "isotope": "181Ta", "quadrupole_coupling_size_MHz": 175, "highest_NQR_line_MHz": 37.4}, "Pd1": {"Vzz_1e21_V_per_m2": -8.47, "asymmetry": 0.15, "isotope": "105Pd", "quadrupole_coupling_size_MHz": 135, "highest_NQR_line_MHz": 40.4}, "Pd2": {"Vzz_1e21_V_per_m2": -7.71, "asymmetry": 0.04, "isotope": "105Pd", "quadrupole_coupling_size_MHz": 123, "highest_NQR_line_MHz": 36.9}}}, "structure": {"cell": {"a": 5.551, "c": 3.912}, "sites": [["Ti", "1a", 0, 0, 0], ["Ta", "1c", 0.5, 0.5, 0], ["Pd", "2f", 0, 0.5, 0], ["Pd", "4k", 0.2514, 0.2514, 0.5]], "relaxed_in": "r²SCAN", "starting_structure": "a calculated one from the Alexandria database"}, "ground_state": {"method": "r²SCAN", "program": "our DFT code", "energy_above_hull_meV_per_atom": 73, "magnetic_order": "antiferromagnetic", "kind_of_order_is_decided_in_this_method": false}, "notes_on_the_results": {"notes": ["The gradient at Pd1 and Pd2 is what is left of large parts that cancel. In our repeats of gradients over 0.3 × 10²¹ V/m² that passed our other checks, our DFT code's and VASP's sizes differed by over a quarter at 3 of 36 sites of Pd and 12 of 55 of Pt.", "At Ta, Pd1 and Pd2, a coarser mesh of k-points may change the gradient by up to a quarter, or by 0.04 × 10²¹ V/m² where it is small.", "The remaining notes are on the crystal's structure and ground state.", "The magnetic order is undecided, since the lowest states are too close to rank with confidence."]}, "run_times": {"this_property": ["Our DFT code, r²SCAN single point with electric field gradients, 2 runs (16 atoms, spin-polarised): 3.2 min (400 k-points) and 4.7 min (784 k-points) on 16 vCPUs (AMD EPYC)."]}}